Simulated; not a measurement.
{"film": "amorphous SnO₂", "guest": "Ta", "method": "Plane-wave PAW DFT in our DFT code, at Γ, in fixed periodic cells with one added atom of the guest. Many starts were proposed by a learned potential, and r²SCAN found every structure here, with a cutoff of 330 eV, coarse grids and a held total spin. Energies are single points at those structures, with a free spin and the program's search for lower electronic states, in r²SCAN, r²SCAN+rVV10 and PBEsol at 570 eV, and in HSE06 and DD-PBE0 at 510 eV. (The cutoffs are smooth, and the program's warnings quote their upper ends, 10% higher.) Another method may prefer another site, spin or path than r²SCAN's. DD-PBE0 is PBE0 with 1/ε∞ of exact exchange, here 0.23. A full shell with a wide gap was tested for a magnetic state only in r²SCAN. There is no spin–orbit coupling, and no thermal or zero-point term. A cell's highest filled and lowest empty Kohn–Sham levels are given where they lie at the guest, shifted for its images, which can put them outside the gap.", "cells": "The film is modelled by 6 periodic cells, with no surface, which were chosen from 8 for a low energy and a wide gap. First the learned potential PET-MAD-S 1.6 quenched them from the melt at a median rate of about 60 K/ps, with springs to keep hot anions from pairing. r²SCAN, in an earlier build of our DFT code, then aged each by keeping whichever of over 100 local disturbances lowered it, and r²SCAN+rVV10 relaxed it to zero stress. This record uses 1 of them. Cell 1 is left out, as its film partly crystallised during the searches.", "check_against_measurements": "We found no measured energy of solution or charge level to check these against. Ten ions' bonds in silica, two silicate glasses and As₂Se₃ were a mean of 3.7% from those in X-ray absorption, and mostly too long, which missed our mark of 3%. The measured ions have compensating charges nearby, which these lack, and six are in a glass of another composition.", "known_errors": "Cells scatter by a median 0.14 eV, and in 10 trials another seed's first search moved the stablest energy by a mean of 0.15 eV (each about 6% of a typical one), and at worst by 0.65 eV. In cells four times as large, 9 energies at charge +1 moved by a mean of 0.02 eV (about 1%), 16 at +2 by 0.10 eV (2%), and 10 at higher charges by 0.25 eV (5%), and at worst by 0.53 eV. About a tenth of charged sites have a potential that is centred away from the guest, and can be further off. VASP's r²SCAN, at the same structures, differed from 21 energies of solution by a mean of 0.04 eV (1.5%). A search twice as hard found a site over 0.1 eV lower for 16 of 81 charges, and ended that much higher for 3. Real films have rarer and deeper sites, and other defects, than a few small cells do, and their density may differ.", "film_alone": {"atoms_in_a_cell": {"O": 70, "Sn": 35}, "density_g_per_cm3": 6.9, "r²SCAN_permittivity_at_Γ_as_a_median_of_three_cells": {"static": 14.66, "optical": 4.26}, "gap_at_Γ_eV": {"r²SCAN": 1.11, "r²SCAN+rVV10": 1.09, "PBEsol": 0.52, "HSE06": 2.15, "DD-PBE0": 2.69}}, "definitions": "An energy of solution is that of moving one atom from its own crystal (bcc Ta, relaxed in each semilocal method on a dense mesh), or from the vacuum, to the lowest site found in a cell. Any electrons go to or from the middle of that method's gap. A real contact sets another Fermi level, and each eV higher adds the charge × 1 eV, so a negative energy needn't mean that the metal dissolves. A charge is the whole cell's, and needn't be the guest's oxidation state. Its images are corrected by Kumagai and Oba's scheme. Charges from 0 to +5 were tried. A learned potential relaxed over 100 starts in a cell, in its voids and its bonds, and at each charge r²SCAN relaxed the lowest few and some others. In cell 1 r²SCAN also started from low sites found there for V. In cell 2 r²SCAN also started from low sites found there for V. The guest replaces no atom, so a slow reaction with the film could end lower. A charge has values only if r²SCAN leaves no loose electron, hole or spin in the film in at least half of the cells, though the film's own bonds may take up or give a pair of electrons. A level under 0 or over the gap lies in a band. Two of the film's atoms count as bonded up to 0.33 Å over their covalent radii's sum, unless both are Si, Ge, B or P and they share two or more N, O or C neighbours. A bond is listed as broken or made only if their distance also changes by over 0.5 Å, and a metal's contacts with metals, Si or Ge aren't listed.", "stablest_charge_at_mid-gap": {"r²SCAN": "+5", "r²SCAN+rVV10": "+5", "PBEsol": "+5", "HSE06": "+5", "DD-PBE0": "+5"}, "its_mean_energy_of_solution_eV": {"from_its_crystal": {"r²SCAN": -12.04, "r²SCAN+rVV10": -12.21, "PBEsol": -11.78}, "from_the_free_atom": {"r²SCAN": -19.96, "r²SCAN+rVV10": -20.52, "PBEsol": -20.71, "HSE06": -21.41, "DD-PBE0": -21.38}}, "references'_moments_μB": {"the_free_atom": 3.0}, "methods_agree_on": {"the_sign_from_its_crystal": true, "the_sign_from_the_free_atom": true}, "by_charge": {"+5": {"mean_from_its_crystal_eV": {"r²SCAN": -12.04, "r²SCAN+rVV10": -12.21, "PBEsol": -11.78}, "mean_from_the_free_atom_eV": {"r²SCAN": -19.96, "r²SCAN+rVV10": -20.52, "PBEsol": -20.71, "HSE06": -21.41, "DD-PBE0": -21.38}, "r²SCAN_lowest_sites": {"cell 2": {"from_its_crystal_eV": -12.04, "charge_correction_in_that_eV": 1.85, "film's_bonds_changed": {"broken": {"Sn–O": 27}, "made": {"Sn–O": 23}}, "neighbours_Å": "O 1.85, O 1.95, O 1.97, O 2.00, O 2.02, O 2.36", "guest's_Bader_charge_e": 2.98, "cell's_moment_μB": 0, "atoms_within_3.6_Å_of_the_guest_xyz": "O 0.38 1.63 0.77; O 0.09 0.33 -1.92; O 0.77 -1.73 0.55; O -1.06 -0.59 1.59; O -1.93 0.23 -0.56; O 2.20 -0.21 -0.84; O -1.96 -2.48 -0.13; Sn -0.81 -2.63 1.60; Sn -1.88 0.58 -2.58; Sn -1.31 2.83 0.89; Sn 2.11 -2.33 -0.88"}}}}, "charges_with_no_value": {"0": "In r²SCAN an electron lies in the film, away from the guest, in most or all of the cells.", "+1": "In r²SCAN an electron lies in the film, away from the guest, in most or all of the cells.", "+2": "In r²SCAN an electron lies in the film, away from the guest, in most or all of the cells.", "+3": "In r²SCAN an electron lies in the film, away from the guest, in most or all of the cells.", "+4": "In r²SCAN an electron lies in the film, away from the guest, in most or all of the cells."}, "notes_on_the_results": {"doubts": ["The search found the cell lower at mid-gap at charge +4, which has no value."]}, "run_times": ["the guest's starting places, by geometry alone: 6 s on 4 vCPUs (AMD EPYC 9755).", "relaxations with a learned potential, and not DFT, 12 runs (106 atoms): 6 to 22 s each on one shared H100.", "relaxations at each charge, in r²SCAN at the searches' cutoff, in our DFT code (106 atoms): 77 s on one H100.", "relaxations at each charge, in r²SCAN at the searches' cutoff, in our DFT code, 2 runs (106 atoms): 2 to 100 s each on 4 vCPUs (AMD EPYC 9755).", "relaxations of the film with the guest taken out, in r²SCAN at the searches' cutoff, in our DFT code, 2 runs (105 atoms): 98 to 277 s each on 4 vCPUs (AMD EPYC 9755).", "single points in r²SCAN, with the search for lower states, in our DFT code, 2 runs (105 atoms): 52 to 92 s each on 8 vCPUs (AMD EPYC 9755).", "single points in r²SCAN, then r²SCAN+rVV10, then PBEsol, with the search for lower states, in our DFT code, 2 runs (105 to 106 atoms): 126 to 189 s each on 8 vCPUs (AMD EPYC, AMD EPYC 9755).", "single points in HSE06, then DD-PBE0, with the search for lower states, in our DFT code (105 atoms): 25 s on one H200.", "single points in HSE06, then DD-PBE0, with the search for lower states, in our DFT code (106 atoms): 42 s on one H100.", "the free atom in r²SCAN, in our DFT code (1 atoms): 185 s on 8 vCPUs (Intel Xeon).", "the free atom in r²SCAN+rVV10, in our DFT code (1 atoms): 312 s on 8 vCPUs (Intel Xeon).", "the free atom in PBEsol, in our DFT code (1 atoms): 91 s on 8 vCPUs (AMD EPYC).", "the free atom in HSE06, in our DFT code (1 atoms): 146 s on 8 vCPUs (AMD EPYC).", "the free atom in DD-PBE0, in our DFT code (1 atoms): 282 s on 8 vCPUs (Intel Xeon).", "the guest's own crystal, relaxed in r²SCAN, in our DFT code (1 atoms): 25 s on 8 vCPUs (Intel Xeon).", "the guest's own crystal, relaxed in r²SCAN+rVV10, in our DFT code (1 atoms): 25 s on 8 vCPUs (Intel Xeon).", "the guest's own crystal, relaxed in PBEsol, in our DFT code (1 atoms): 19 s on 8 vCPUs (AMD EPYC)."]}